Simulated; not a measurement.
{"material": "amorphous SiO₂/largely crystalline HfO₂ with an oxide layer of 75% Al and 25% Ac", "family": "dipole layers between amorphous silica and largely crystalline hafnia", "design": {"dopant": "Ac", "codopant": "Al", "share": 75}, "added_cations_1e14_per_cm2": {"Ac": 1.81, "Al": 5.44}, "method": "Learned potentials made this structure. NEP89 quenched the two films, and PET-MAD relaxed them, and then, with every mass set to 25 u, melted the middle of the stack at 5000 K, held it at 3200 K for 4.5 ps, cooled it to 1400 K in 9 ps and then to 100 K, and relaxed it. r²SCAN at 500 eV (PAW, Γ point, dipole correction) then relaxed it for up to 12 steps, towards 0.12 eV/Å. Atoms tagged 0 stayed where the potentials put them, and those tagged 2 moved as one body. The undoped stacks' and crystalline oxides' values were calculated beforehand in the DFT code, with the same PAW files. A threshold shift is the vacuum step of a blank, which is the same stack with a layer of HfO₂, less this stack's.", "check_against_measurements": "This method missed its check: for six elements, differences between mean shifts were 0.32 V off, where 0.25 was allowed and predicting no change gives 0.44. That supports a large change's direction, and not its size. The other quantities are unchecked. No measured shift was compared for Ac. Measured with Al alone, in other stacks: +40 mV for each 10¹⁴/cm² (Suarez-Segovia et al., IEEE Electron Device Letters), and +0.12 V for 0.56 nm of its oxide (Zheng et al., IEEE Transactions on Electron Devices, 2022).", "limits": "There is no silicon channel, gate metal or fixed charge, and the layer was put at the interface by hand. The potentials have no explicit long-range electrostatics. PET-MAD's energies favour large dipoles more than r²SCAN's do, so it probably exaggerates differences between layers. The slab's free faces can set its gap. The melt's height is fixed by an assumed volume for each oxide, which the added thickness mostly repeats.", "note": "This is one small glass. Its step scatters from glass to glass by 0.6 to 1.2 V, depending on the layer, so only the mean of many is a prediction. A state's shares are as the DFT code divides it among the atoms, and another division would give other shares.", "zero_of_the_shifts": "The blank only adds HfO₂ to HfO₂, which should shift nothing, yet its vacuum step lies 0.26 ± 0.05 V from that of the stack with no layer, for an unknown cause. So the zero of these shifts is unsure by about that much, and those from the blank were mostly more negative than the measured ones. This layer's mean shift is negative from the blank and positive from the stack with no layer, so the calculation doesn't show which way it moves a threshold.", "threshold_shift_of_all_cells_V": {"mean": -0.082, "standard_error": 0.082, "cells": 128, "mean_from_the_stack_with_no_layer": 0.183}, "r2SCAN": {"vacuum_step_hafnia_less_silica_eV": -1.423, "slab_gap_eV": 4.393, "highest_filled_state_shares": {"Si": 0.02, "O": 0.96, "Hf": 0.01, "Ac": 0.0, "Al": 0.01}, "lowest_empty_state_shares": {"Si": 0.0, "O": 0.4, "Hf": 0.6, "Ac": 0.0, "Al": 0.0}, "threshold_shift_V": 0.019, "largest_force_left_eV_per_angstrom": 0.12, "dopants": {"Ac": {"effective_coordination_number": 4.61, "oxygen_bond_angstrom": 2.479, "share_of_its_oxygens_on_Si": 0.64, "share_of_its_oxygens_on_Hf": 0.36}, "Al": {"effective_coordination_number": 4.1, "oxygen_bond_angstrom": 1.784, "share_of_its_oxygens_on_Si": 0.48, "share_of_its_oxygens_on_Hf": 0.48}}, "Si_O_Si_bridges": 39, "oxygens_on_one_Si": 17, "O_O_bonds": 0}, "structure_from_the_learned_potentials": {"cell_angstrom": [10.5, 10.5, 29.0], "elements": "Si O Si O O Si Si O Si O O O O Si O Si O O O O Si O Si O O Si Si Si O O O O Si O O Si O O O Si O O O Si O Si O O O O O O O Si Si O O O O O O O Si Si Si O Si O O Si O O O Hf O O O Hf Hf O Hf O O O O O O O O O O Hf O O O Hf O O O Hf O O O O O Hf O O O Hf O Hf O Hf Hf O Hf O O O O O Hf Hf O Hf Hf O O O Hf O Hf Hf O O Hf O O O Hf O Hf Hf O O O Ac Al O Al Al O Al Al O O O Al O O O O Ac", "tags": "00001100011011111111101000011110101011010100110101001100111000000000110012211121221212212221111111212211222122122122121112221111221221122122211111111111111111111111", "positions_angstrom": [[4.75, 7.036, 8.787], [2.42, 5.132, 6.041], [0.911, 1.338, 6.306], [9.968, 1.146, 5.537], [10.34, 0.603, 14.2], [7.255, 5.571, 9.44], [4.015, 5.354, 6.419], [6.361, 6.863, 8.997], [9.177, 10.267, 5.97], [10.01, 7.805, 9.695], [1.943, 0.776, 11.273], [8.077, 5.046, 8.14], [0.368, 6.714, 15.509], [4.435, 0.651, 15.752], [8.272, 5.996, 10.62], [9.61, 8.19, 11.214], [4.588, 3.614, 11.771], [8.261, 9.138, 11.07], [4.786, 0.966, 9.886], [1.642, 9.174, 9.632], [1.483, 4.776, 9.511], [4.184, 5.686, 8.028], [0.984, 10.191, 10.71], [8.884, 2.545, 8.252], [4.571, 6.675, 5.631], [6.017, 2.934, 6.394], [1.333, 4.062, 6.635], [8.33, 0.238, 10.796], [3.019, 5.792, 12.47], [2.865, 7.739, 15.344], [6.065, 0.577, 15.857], [9.097, 10.41, 7.61], [4.097, 8.497, 14.527], [2.568, 8.235, 5.65], [2.599, 3.206, 13.152], [8.727, 3.839, 7.278], [0.18, 9.312, 11.806], [7.346, 0.899, 9.729], [7.56, 3.459, 6.189], [9.572, 5.421, 11.422], [10.188, 4.301, 6.641], [8.502, 1.107, 12.122], [1.618, 2.688, 5.8], [0.97, 7.788, 9.003], [2.421, 4.047, 10.586], [8.818, 0.838, 13.705], [4.386, 8.223, 7.727], [8.577, 2.258, 14.512], [6.209, 0.022, 7.646], [9.929, 0.512, 10.027], [0.701, 8.116, 7.468], [10.209, 9.089, 5.45], [0.012, 4.796, 10.219], [6.01, 4.482, 11.773], [6.171, 10.5, 6.016], [0.667, 1.459, 7.906], [1.712, 6.373, 9.18], [6.441, 4.367, 10.181], [4.095, 7.317, 10.208], [5.818, 1.536, 5.554], [7.659, 10.104, 5.44], [1.819, 3.884, 8.156], [4.148, 8.184, 6.104], [5.887, 1.155, 8.755], [1.2, 8.951, 6.164], [4.926, 4.071, 6.001], [9.696, 1.158, 8.496], [5.078, 9.391, 5.514], [9.934, 6.899, 12.125], [3.08, 4.273, 12.041], [1.77, 10.483, 6.176], [5.759, 2.565, 7.964], [4.05, 0.604, 19.59], [4.225, 2.525, 23.136], [0.225, 9.529, 21.548], [2.894, 4.726, 16.019], [6.566, 2.64, 17.943], [5.266, 9.508, 19.4], [6.891, 7.775, 22.033], [9.282, 0.662, 19.336], [4.228, 6.024, 23.135], [3.082, 0.776, 23.558], [3.926, 10.379, 17.094], [5.524, 7.774, 23.505], [8.38, 7.766, 16.411], [0.227, 6.027, 21.547], [5.476, 9.528, 21.549], [1.212, 7.739, 19.99], [0.272, 4.275, 23.502], [8.001, 2.525, 21.744], [8.004, 6.026, 21.742], [2.543, 4.177, 18.096], [6.738, 7.839, 19.933], [8.866, 0.1, 16.542], [9.286, 4.214, 19.733], [7.898, 4.309, 18.28], [3.662, 2.475, 18.01], [9.066, 2.606, 17.631], [8.332, 4.276, 23.555], [0.183, 6.073, 19.324], [5.473, 2.527, 21.549], [3.083, 7.776, 23.557], [1.295, 0.805, 19.892], [1.204, 9.5, 17.914], [0.222, 2.524, 21.545], [9.477, 2.524, 23.132], [3.081, 4.276, 23.56], [4.3, 7.805, 19.096], [5.523, 4.274, 23.505], [9.48, 9.524, 23.136], [6.582, 0.812, 19.796], [9.476, 6.024, 23.133], [0.275, 0.776, 23.504], [10.314, 1.986, 15.949], [1.64, 4.276, 22.032], [2.753, 9.526, 21.745], [2.403, 0.783, 18.094], [5.476, 6.025, 21.548], [5.55, 8.271, 15.201], [9.456, 5.586, 17.691], [1.369, 4.319, 19.837], [8.334, 0.777, 23.56], [4.227, 9.526, 23.134], [6.89, 0.776, 22.034], [4.154, 4.582, 19.215], [0.076, 9.403, 19.492], [7.153, 9.329, 15.694], [3.836, 2.074, 15.26], [2.75, 2.526, 21.747], [2.754, 6.024, 21.745], [5.162, 2.488, 19.403], [5.523, 0.777, 23.507], [1.64, 0.775, 22.03], [5.366, 6.181, 19.484], [6.598, 4.261, 19.914], [8.002, 9.526, 21.752], [1.642, 7.776, 22.031], [1.418, 0.82, 16.229], [8.333, 7.773, 23.559], [0.274, 7.777, 23.503], [6.889, 4.276, 22.031], [1.665, 6.053, 17.83], [7.757, 0.933, 18.01], [10.352, 2.483, 19.477], [5.718, 6.011, 12.125], [6.855, 9.379, 17.906], [8.358, 4.932, 15.283], [4.043, 1.145, 12.082], [8.29, 3.939, 13.853], [6.841, 6.127, 18.063], [4.255, 6.918, 11.888], [2.0, 6.293, 16.046], [4.064, 8.292, 12.931], [7.732, 7.732, 18.27], [2.576, 3.293, 14.926], [3.875, 10.162, 14.515], [1.124, 2.602, 17.93], [7.987, 9.979, 14.026], [9.258, 6.192, 16.03], [9.438, 4.388, 12.602], [0.846, 3.371, 15.206], [6.86, 3.711, 12.875], [9.327, 7.86, 19.055], [0.541, 9.199, 15.574]]}, "structure_after_r2SCAN": {"cell_angstrom": [10.5, 10.5, 29.0], "elements": "Si O Si O O Si Si O Si O O O O Si O Si O O O O Si O Si O O Si Si Si O O O O Si O O Si O O O Si O O O Si O Si O O O O O O O Si Si O O O O O O O Si Si Si O Si O O Si O O O Hf O O O Hf Hf O Hf O O O O O O O O O O Hf O O O Hf O O O Hf O O O O O Hf O O O Hf O Hf O Hf Hf O Hf O O O O O Hf Hf O Hf Hf O O O Hf O Hf Hf O O Hf O O O Hf O Hf Hf O O O Ac Al O Al Al O Al Al O O O Al O O O O Ac", "tags": "00001100011011111111101000011110101011010100110101001100111000000000110012211121221212212221111111212211222122122122121112221111221221122122211111111111111111111111", "positions_angstrom": [[4.75, 7.036, 8.787], [2.42, 5.132, 6.041], [0.911, 1.338, 6.306], [9.968, 1.146, 5.537], [10.317, 0.731, 14.064], [7.236, 5.562, 9.427], [4.015, 5.354, 6.419], [6.361, 6.863, 8.997], [9.177, 10.267, 5.97], [10.005, 7.791, 9.691], [1.877, 0.818, 11.249], [8.077, 5.046, 8.14], [0.242, 6.786, 15.327], [4.371, 0.715, 15.692], [8.246, 5.965, 10.614], [9.596, 8.196, 11.201], [4.549, 3.672, 11.802], [8.251, 9.149, 11.054], [4.799, 0.955, 9.89], [1.63, 9.174, 9.628], [1.476, 4.792, 9.494], [4.184, 5.686, 8.028], [0.964, 10.196, 10.694], [8.884, 2.545, 8.252], [4.571, 6.675, 5.631], [6.017, 2.934, 6.394], [1.333, 4.062, 6.635], [8.316, 0.244, 10.754], [2.986, 5.842, 12.463], [2.785, 7.76, 15.223], [6.002, 0.651, 15.724], [9.097, 10.41, 7.61], [4.022, 8.537, 14.452], [2.568, 8.235, 5.65], [2.509, 3.238, 13.089], [8.727, 3.839, 7.278], [0.177, 9.303, 11.797], [7.356, 0.9, 9.676], [7.56, 3.459, 6.189], [9.557, 5.418, 11.408], [10.188, 4.301, 6.641], [8.454, 1.18, 12.036], [1.618, 2.688, 5.8], [0.97, 7.788, 9.003], [2.436, 4.101, 10.559], [8.783, 0.919, 13.61], [4.386, 8.223, 7.727], [8.493, 2.303, 14.448], [6.209, 0.022, 7.646], [9.92, 0.494, 10.013], [0.701, 8.116, 7.468], [10.209, 9.089, 5.45], [0.008, 4.818, 10.203], [5.962, 4.53, 11.747], [6.171, 10.5, 6.016], [0.667, 1.459, 7.906], [1.716, 6.38, 9.159], [6.369, 4.394, 10.152], [4.077, 7.334, 10.191], [5.818, 1.536, 5.554], [7.659, 10.104, 5.44], [1.819, 3.884, 8.156], [4.148, 8.184, 6.104], [5.887, 1.155, 8.755], [1.2, 8.951, 6.164], [4.926, 4.071, 6.001], [9.696, 1.158, 8.496], [5.078, 9.391, 5.514], [9.884, 6.903, 12.117], [3.043, 4.32, 12.03], [1.77, 10.483, 6.176], [5.759, 2.565, 7.964], [3.814, 0.762, 19.498], [3.967, 2.669, 22.926], [-0.033, 9.673, 21.337], [2.759, 4.784, 15.89], [6.364, 2.783, 17.719], [5.03, 9.676, 19.133], [6.633, 7.919, 21.823], [9.054, 0.788, 19.153], [3.97, 6.168, 22.924], [2.824, 0.92, 23.347], [3.943, 10.504, 17.111], [5.266, 7.917, 23.295], [8.245, 7.835, 16.252], [-0.031, 6.171, 21.337], [5.217, 9.672, 21.339], [0.996, 7.886, 19.78], [0.014, 4.419, 23.292], [7.743, 2.669, 21.534], [7.745, 6.169, 21.532], [2.332, 4.288, 17.945], [6.5, 7.981, 19.724], [8.777, 0.191, 16.397], [9.03, 4.323, 19.546], [7.692, 4.439, 18.056], [3.462, 2.6, 17.842], [8.88, 2.727, 17.444], [8.073, 4.419, 23.345], [-0.016, 6.217, 19.134], [5.214, 2.67, 21.338], [2.825, 7.92, 23.346], [1.064, 0.943, 19.708], [1.042, 9.65, 17.747], [-0.036, 2.668, 21.334], [9.219, 2.668, 22.922], [2.823, 4.42, 23.35], [4.079, 7.953, 18.877], [5.265, 4.418, 23.294], [9.222, 9.668, 22.925], [6.355, 0.95, 19.552], [9.218, 6.168, 22.922], [0.017, 0.92, 23.294], [10.25, 2.073, 15.852], [1.382, 4.419, 21.821], [2.495, 9.67, 21.535], [2.243, 0.893, 17.985], [5.218, 6.169, 21.338], [5.48, 8.324, 15.105], [9.294, 5.708, 17.534], [1.123, 4.433, 19.643], [8.076, 0.921, 23.349], [3.969, 9.669, 22.924], [6.632, 0.919, 21.824], [3.93, 4.731, 19.038], [-0.152, 9.544, 19.28], [7.102, 9.391, 15.541], [3.786, 2.124, 15.158], [2.492, 2.67, 21.536], [2.496, 6.168, 21.535], [4.977, 2.643, 19.201], [5.265, 0.921, 23.296], [1.382, 0.918, 21.82], [5.145, 6.339, 19.267], [6.364, 4.391, 19.696], [7.744, 9.67, 21.541], [1.384, 7.919, 21.821], [1.421, 0.944, 16.061], [8.075, 7.916, 23.349], [0.016, 7.92, 23.293], [6.631, 4.419, 21.821], [1.487, 6.156, 17.649], [7.564, 1.065, 17.772], [10.107, 2.612, 19.283], [5.691, 6.062, 12.112], [6.724, 9.486, 17.71], [8.23, 4.979, 15.217], [3.991, 1.162, 12.084], [8.241, 3.977, 13.798], [6.641, 6.263, 17.864], [4.222, 6.959, 11.87], [1.86, 6.34, 15.869], [4.025, 8.385, 12.848], [7.535, 7.85, 18.096], [2.478, 3.311, 14.844], [3.744, 10.187, 14.523], [0.919, 2.683, 17.752], [7.975, 10.036, 13.895], [9.138, 6.29, 15.87], [9.436, 4.385, 12.587], [0.732, 3.468, 15.075], [6.847, 3.747, 12.804], [9.116, 7.98, 18.888], [0.522, 9.297, 15.353]]}, "run_times": ["melt and quench of 2 cells with the learned potential PET-MAD, 64 runs (164 atoms): 2,962 to 7,570 s each on 4 vCPUs (AMD EPYC).", "r²SCAN relaxation, 128 runs (164 atoms): 256 to 1,338 s each on 16 vCPUs (AMD EPYC, Intel Xeon).", "HSE06 single point, 4 runs (164 atoms): 573 to 1,251 s each on 16 vCPUs (AMD EPYC, Intel Xeon)."]}